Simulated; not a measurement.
{"formula": "Ba2MnTeO6", "space_group": "Fm-3m", "property": "band gap", "method": {"name": "HSE06, without phonons or spin–orbit coupling, but for the values that name the coupling", "program": "dft", "known_error": "In our tests on eight chalcogenides of divalent manganese, HSE06 missed the measured gap by 0.3 eV on average, and was about 1 eV too narrow in the one oxide."}, "notes": ["Whether the gap is direct is judged in the zone of the magnetic cell, which is twice as large as the crystal's primitive cell and folds its bands.", "That is with the moments along c, and is only an estimate, since a magnet's band edges may be other states in the two methods.", "The remaining notes are on the crystal's structure and ground state.", "r²SCAN+U can choose the wrong magnetic order, or give one to a crystal that really has none."], "values": {"band_gap_eV": 2.32, "gap_type": "direct", "least_direct_gap_eV": 2.32, "band_gap_with_spin_orbit_eV": 2.33, "sizes_of_the_largest_moments_within_atomic_spheres_μB": {"Mn": 4.24}}, "measured": ["Measured: ordered moment 4.34 μB (for Mn, 2.1 K, neutron powder diffraction)."], "structure": {"cell": {"a": 8.232}, "sites": [["Ba", "8c", 0.25, 0.25, 0.25], ["Mn", "4a", 0, 0, 0], ["Te", "4b", 0.5, 0.5, 0.5], ["O", "24e", 0.264, 0, 0]], "relaxed_in": "r²SCAN+U (U = 1.7 eV on Mn)", "starting_structure": "a measured one from the Crystallography Open Database"}, "ground_state": {"method": "r²SCAN+U", "program": "dft", "energy_above_hull_meV_per_atom": 0, "band_gap_eV": 1.55, "band_gap_with_spin_orbit_eV": 1.56, "magnetic_order": "antiferromagnetic"}, "notes_on_the_results": {"notes": ["The gap with spin–orbit coupling is HSE06's, plus the 0.01 eV that the coupling adds to the gap in r²SCAN+U on this structure."]}, "run_times": {"this_property": ["HSE06 single point (20 atoms, 32 k-points, spin-polarised): 85 s on 16 vCPUs (AMD EPYC)."]}}